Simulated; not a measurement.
{"formula": "MgV2O6", "space_group": "P2_1", "property": "spin–orbit splittings at the band edges", "method": {"name": "r²SCAN with spin–orbit coupling", "program": "dft", "known_error": "In our tests on 11 semiconductors with no atom heavier than tellurium, r²SCAN's split-off energies were typically 5% under the measured ones (in Carrier and Wei, arXiv:cond-mat/0403409), while its gaps are usually too narrow, and its spin splittings have had only one test against measurement (Sakano et al., arXiv:1205.3005)."}, "notes": ["The bands, and so the gap, were made self-consistent with spin–orbit coupling, with no atom moved.", "Coordinates of k are in the reciprocal axes of the conventional cell.", "The remaining notes are on the crystal's structure and ground state.", "The gap in r²SCAN is typically 20 to 30% too narrow, by our tests."], "caution": "The crystal's structure or ground state is in some doubt; see the notes after the results.", "values": {"r²SCAN_gap_without_the_coupling_eV": 1.71, "r²SCAN_gap_with_the_coupling_eV": 1.71, "valence_top_at": "Γ", "conduction_bottom_at": "zone-boundary point k = (0, 0, 0.5)", "valence_spin_splitting_meV": 0, "valence_spin_splitting_coefficient_α_eV_Å": "under 0.05", "conduction_spin_splitting_meV": 0, "conduction_spin_splitting_coefficient_α_eV_Å": 0.08}, "structure": {"cell": {"a": 5.174, "b": 4.74, "c": 8.212, "beta": 90.34}, "sites": [["Mg", "2a", 0.2333, 0, 0.2476], ["V", "2a", 0.2543, 0.6268, 0.9421], ["V", "2a", 0.2533, 0.5371, 0.4819], ["O", "2a", -0.003, 0.356, 0.5707], ["O", "2a", 0.0032, 0.3756, 0.939], ["O", "2a", 0.245, 0.7455, 0.7589], ["O", "2a", 0.2532, 0.4152, 0.2949], ["O", "2a", 0.4742, 0.8943, 0.0649], ["O", "2a", 0.4791, 0.8715, 0.4296]], "relaxed_in": "r²SCAN", "starting_structure": "a calculated one from the Materials Project"}, "ground_state": {"method": "r²SCAN", "program": "dft", "energy_above_hull_meV_per_atom": 111, "magnetic_order": "none"}, "notes_on_the_results": {"notes": ["Without the coupling, neither edge is a threefold level that lies clear of the other bands, so no split-off energy is given.", "Spins at the valence edge: the band's two branches lie within 1 meV of each other. Near Γ they have no splitting that is linear in k, or one with a coefficient under 0.05 eV Å.", "Spins at the conduction edge: the band's two branches lie within 1 meV of each other. Near the zone-boundary point k = (0, 0, 0.5) they part by 2αk, with a linear coefficient α of 0.08 eV Å along [1 0 0] and next to nothing across it. The spins keep mostly to one axis, roughly along [0 0 1]. Their component along it makes up 100% of their squared length, with each direction of k weighted by its splitting squared. Rashba's pattern makes up 44% of the spins' squared length, with the same weights.", "The remaining notes are on the crystal's structure and ground state.", "The crystal lies 111 meV per atom above another structure of this formula, one built by analogy with a form of NiV₂O₆, in space group C2/c.", "Another structure of this formula, a measured one (COD 1522587) in space group C2/m, lies 98 meV per atom below the crystal."]}, "run_times": {"this_property": ["r²SCAN+SOC single point with band energies (18 atoms, 48 k-points, with a search for the band edges over many further k-points): 45 s on 16 vCPUs (AMD EPYC)."]}}